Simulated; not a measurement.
{"film": "porous organosilicate glass (SiCOH) with two methyl groups to three Si", "guest": "Cd", "charge": "0", "method": "Plane-wave PAW DFT in our DFT code, at Γ, in fixed periodic cells with one added atom of the guest. Many starts were proposed by a learned potential, and r²SCAN found every structure here, with a cutoff of 330 eV, coarse grids and a held total spin. Energies are single points at those structures, with a free spin and the program's search for lower electronic states, in r²SCAN, r²SCAN+rVV10 and PBEsol at 570 eV, and in HSE06 and DD-PBE0 at 510 eV. (The cutoffs are smooth, and the program's warnings quote their upper ends, 10% higher.) Another method may prefer another site, spin or path than r²SCAN's. DD-PBE0 is PBE0 with 1/ε∞ of exact exchange, here 0.54. A full shell with a wide gap was tested for a magnetic state only in r²SCAN. There is no spin–orbit coupling, and no thermal or zero-point term. A cell's highest filled and lowest empty Kohn–Sham levels are given where they lie at the guest, shifted for its images, which can put them outside the gap.", "cells": "The film is modelled by 5 periodic cells, with no surface, which were chosen from 12 for a low energy and a wide gap. Each was built from chosen groups, with no dangling bond, by Wooten, Winer and Weaire's bond switching on our own rough springs, at a chosen 1.12 g/cm³ and around a pore about 1 nm wide, so its chemistry is assumed, and a deposited film has more defects. The learned potential PET-MAD-S 1.6 then relaxed each, with or without a brief anneal, and kept whichever of 50 or more local disturbances lowered it, and r²SCAN+rVV10 relaxed it to zero stress. This record uses 3 of them.", "check_against_measurements": "This film and charge haven't been checked. In the method's main check, which it missed, singly charged ions' barriers in SiO₂ and As₂Se₃ were about a quarter too low. Six looser comparisons were from 56% too low to 31% too high, and four disputed or doubtful measurements were missed by factors of 2 to 9.", "known_errors": "Cells' barriers scatter by a median 21% of their mean. A missed chain leaves a barrier too high, and a missed site too low. Searched twice as hard from another seed, 11 barriers under 2.8 eV moved by a mean of 7% (37% at worst). Higher ones are usually too high: 11 moved by a mean of 12% (39% at worst), mostly downwards. The RPA, at r²SCAN's structures, differed from 113 full shells' barriers by a mean of 4%, and VASP's r²SCAN from 14 barriers by 1%. In cells four times as large, 9 barriers at charge +1 moved by a mean of 1.4%, and 3 other saddles weren't found again. Real films have rarer and deeper traps, and other defects, than a few small cells do.", "film_alone": {"atoms_in_a_cell": {"Si": 27, "C": 18, "O": 45, "H": 54}, "density_g_per_cm3": 1.29, "r²SCAN_permittivity_at_Γ_as_a_median_of_three_cells": {"static": 2.59, "optical": 1.85}, "gap_at_Γ_eV": {"r²SCAN": 6.39, "r²SCAN+rVV10": 6.26, "PBEsol": 5.65, "HSE06": 7.02, "DD-PBE0": 10.24}}, "definitions": "A cell's barrier is the highest top on the lowest chain of hops found that takes the guest from its lowest site to a site at least 10 Å away, and counts from the lowest site. The search, in r²SCAN, pulled the guest from the low sites in many directions, ran elastic bands between some of them, converged the saddles that mattered, and relaxed to both sides of each. The other methods were run only at the first site and r²SCAN's one or two highest tops, so they can miss their own highest. It's that atom's own barrier, with no field and no other defect. The charge is the whole cell's, and the barrier has no correction for its images. The film's strain energy is that of its atoms as they stand, with the guest taken away, over the untouched film. Its lasting change compares the last site with the first, each emptied and relaxed. Two of the film's atoms count as bonded up to 0.33 Å over their covalent radii's sum, unless both are Si, Ge, B or P and they share two or more N, O or C neighbours. A bond is listed as broken or made only if their distance also changes by over 0.5 Å, and a metal's contacts with metals, Si or Ge aren't listed.", "this_charge's_mean_energy_over_the_stablest_at_mid-gap_eV": {"r²SCAN": 0.0, "HSE06": 0.0}, "mean_barrier_eV": {"r²SCAN": 0.09, "r²SCAN+rVV10": 0.13, "PBEsol": 0.05, "HSE06": 0.04, "DD-PBE0": 0.04}, "methods_spread_percent_of_r²SCAN's": 100, "methods_agree_on_the_cells'_order": true, "rates": {"about": "log₁₀ of the rate a second of such a move, from each method's mean barrier, with an assumed prefactor of 10¹³ a second, no field, and the film and the charge unchanged. An error of 0.2 eV is 1.5 powers of ten at 400 °C.", "100 °C": {"r²SCAN": 11.8, "r²SCAN+rVV10": 11.2, "PBEsol": 12.3, "HSE06": 12.5, "DD-PBE0": 12.5, "r²SCAN's_slowest_and_fastest_cells": [11.0, 12.5]}, "400 °C": {"r²SCAN": 12.3, "r²SCAN+rVV10": 12.0, "PBEsol": 12.6, "HSE06": 12.7, "DD-PBE0": 12.7, "r²SCAN's_slowest_and_fastest_cells": [11.9, 12.7]}}, "by_cell": {"cell 1": {"search": "138 pulls and 12 bands met 32 sites and 13 converged saddles, in 4,648 force calls, of which the last 3,643 gained little or nothing.", "barrier_eV": {"r²SCAN": 0.15, "r²SCAN+rVV10": 0.21, "PBEsol": 0.09, "HSE06": 0.06, "DD-PBE0": 0.07}, "r²SCAN": {"lowest_site": {"film's_bonds_changed": "none", "neighbours_Å": "none (the nearest is H at 3.07)", "guest's_Bader_charge_e": 0.08, "cell's_moment_μB": 0, "highest_filled_level": {"over_the_film's_valence_edge_eV": 2.26, "share_on_the_guest": 0.76}, "film's_strain_energy_eV": 0.01, "atoms_within_3.6_Å_of_the_guest_xyz": "H -0.43 -0.75 2.94; H -1.16 0.92 -2.82; H -0.07 3.02 -1.15; H -0.51 -2.82 -1.60; O 2.46 -2.19 -0.84; O 3.55 -0.16 0.32"}, "highest_top": {"distance_from_the_lowest_site_Å": 4.3, "film's_bonds_changed_since_then": "none", "neighbours_Å": "none (the nearest is H at 2.91)", "guest's_Bader_charge_e": 0.06, "cell's_moment_μB": 0, "highest_filled_level": {"over_the_film's_valence_edge_eV": 1.84, "share_on_the_guest": 0.77}, "lowest_empty_level": {"over_the_film's_valence_edge_eV": 6.27, "share_on_the_guest": 0.5}, "film's_strain_energy_eV": 0.04, "atoms_within_3.6_Å_of_the_guest_xyz": "H -2.33 0.43 -1.68; H 0.40 -1.31 2.65; H 1.54 1.35 -2.30; H -1.28 -1.81 2.41; H 2.42 2.11 -0.97; H 3.15 -1.53 0.61"}, "hops": [{"top_eV": 0.09, "neighbours_at_the_top_Å": "none (the nearest is H at 2.95)", "next_site_eV": 0.02, "neighbours_there_Å": "none (the nearest is H at 3.04)", "guest_moves_Å": 4.7, "film's_largest_move_Å": 0.5, "lesser_sites_passed": 3}, {"top_eV": 0.15, "neighbours_at_the_top_Å": "none (the nearest is H at 2.91)", "next_site_eV": 0.01, "neighbours_there_Å": "none (the nearest is H at 3.36)", "guest_moves_Å": 5.2, "film's_largest_move_Å": 0.4}, {"top_eV": 0.06, "top_is": "a site with next to no barrier beside it", "neighbours_at_the_top_Å": "none (the nearest is H at 2.99)", "next_site_eV": 0.06, "neighbours_there_Å": "none (the nearest is H at 2.99)", "guest_moves_Å": 4.6, "film's_largest_move_Å": 0.3, "lesser_sites_passed": 1}], "film's_bonds_changed_at_the_end": "none", "lasting_change_in_the_film_eV": 0.0}}, "cell 2": {"search": "189 pulls and 10 bands met 23 sites and 5 converged saddles, in 4,360 force calls, of which the last 3,587 gained little or nothing.", "barrier_eV": {"r²SCAN": 0.1, "r²SCAN+rVV10": 0.13, "PBEsol": 0.05, "HSE06": 0.07, "DD-PBE0": 0.07}, "r²SCAN": {"lowest_site": {"film's_bonds_changed": "none", "neighbours_Å": "none (the nearest is H at 3.38)", "guest's_Bader_charge_e": 0.07, "cell's_moment_μB": 0, "highest_filled_level": {"over_the_film's_valence_edge_eV": 2.19, "share_on_the_guest": 0.83}, "film's_strain_energy_eV": 0.0, "atoms_within_3.6_Å_of_the_guest_xyz": "H 0.70 0.83 3.20; H 1.73 0.80 -3.04"}, "highest_top": {"distance_from_the_lowest_site_Å": 7.3, "film's_bonds_changed_since_then": "none", "neighbours_Å": "none (the nearest is H at 2.95)", "guest's_Bader_charge_e": 0.06, "cell's_moment_μB": 0, "highest_filled_level": {"over_the_film's_valence_edge_eV": 1.73, "share_on_the_guest": 0.78}, "film's_strain_energy_eV": 0.01, "atoms_within_3.6_Å_of_the_guest_xyz": "H -0.77 -1.75 -2.24; H 0.64 -0.53 2.86; H -1.40 2.77 -0.94; H -2.44 0.20 -2.53; H -0.07 3.56 -0.08; H 0.45 -1.14 -3.37"}, "hops": [{"top_eV": 0.1, "neighbours_at_the_top_Å": "none (the nearest is H at 2.95)", "next_site_eV": 0.08, "neighbours_there_Å": "none (the nearest is H at 3.06)", "guest_moves_Å": 10.4, "film's_largest_move_Å": 0.1, "lesser_sites_passed": 2}], "film's_bonds_changed_at_the_end": "none", "lasting_change_in_the_film_eV": 0.0}}, "cell 3": {"search": "155 pulls and 12 bands met 46 sites and 4 converged saddles, in 4,342 force calls, of which the last 3,717 gained little or nothing.", "barrier_eV": {"r²SCAN": 0.03, "r²SCAN+rVV10": 0.06, "PBEsol": 0.01, "HSE06": -0.01, "DD-PBE0": -0.01}, "r²SCAN": {"lowest_site": {"film's_bonds_changed": "none", "neighbours_Å": "none (the nearest is O at 3.49)", "guest's_Bader_charge_e": 0.05, "cell's_moment_μB": 0, "highest_filled_level": {"over_the_film's_valence_edge_eV": 2.14, "share_on_the_guest": 0.86}, "film's_strain_energy_eV": 0.0, "atoms_within_3.6_Å_of_the_guest_xyz": "O -0.59 2.37 2.50; O -2.82 1.23 1.80; H 2.42 -1.39 2.27"}, "highest_top": {"distance_from_the_lowest_site_Å": 2.6, "film's_bonds_changed_since_then": "none", "neighbours_Å": "none (the nearest is H at 3.37)", "guest's_Bader_charge_e": 0.04, "cell's_moment_μB": 0, "highest_filled_level": {"over_the_film's_valence_edge_eV": 1.77, "share_on_the_guest": 0.88}, "film's_strain_energy_eV": 0.0, "atoms_within_3.6_Å_of_the_guest_xyz": "H -2.91 1.27 1.13; H -0.67 1.80 -2.97"}, "hops": [{"top_eV": 0.03, "top_is": "a site with next to no barrier beside it", "neighbours_at_the_top_Å": "none (the nearest is H at 3.37)", "next_site_eV": 0.01, "neighbours_there_Å": "none (the nearest is H at 3.15)", "guest_moves_Å": 10.2, "film's_largest_move_Å": 0.2, "lesser_sites_passed": 2}], "film's_bonds_changed_at_the_end": "none", "lasting_change_in_the_film_eV": 0.0}}}, "run_times": ["further relaxations at one charge, in r²SCAN at the searches' cutoff, in our DFT code, 3 runs (145 atoms): 789 to 2,333 s each on 8 vCPUs (Intel Xeon).", "a stretch of the search for hops, in r²SCAN at the searches' cutoff, in our DFT code, 4 runs (145 atoms): 2,403 to 7,393 s each on 16 vCPUs (AMD EPYC, AMD EPYC 9755, Intel Xeon).", "single points in r²SCAN, with the search for lower states, in our DFT code, 6 runs (144 to 145 atoms): 136 to 371 s each on 8 vCPUs (AMD EPYC, Intel Xeon).", "single points in r²SCAN, then r²SCAN+rVV10, then PBEsol, with the search for lower states, in our DFT code, 7 runs (145 atoms): 91 to 258 s each on 8 vCPUs (AMD EPYC, Intel Xeon).", "single points in HSE06, then DD-PBE0, with the search for lower states, in our DFT code, 7 runs (145 atoms): 16 to 24 s each on one H100.", "relaxations of the film with the guest taken out, in r²SCAN at the searches' cutoff, in our DFT code, 3 runs (144 atoms): 60 to 148 s each on 4 vCPUs (AMD EPYC, AMD EPYC 9755)."]}